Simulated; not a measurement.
{"formula": "LaMg6Ag6", "space_group": "Immm", "property": "electric field gradients and quadrupole couplings", "method": {"name": "r²SCAN", "program": "dft", "known_error": "In our tests on 74 crystals, 83 quadrupole couplings of various elements lay typically 10% from the measured ones, and within 25% four times in five, though small ones can be far off."}, "notes": ["The gradients are for atoms at rest. Vzz is the tensor's principal value of largest size. A coupling is the size of eQVzz/h, for the isotope's tabulated quadrupole moment Q (Stone, IAEA, INDC(NDS)-0833, 2021). A site's number counts its element's sites in the structure's order."], "structure": {"cell": {"a": 5.54, "b": 9.617, "c": 9.974}, "sites": [["La", "2a", 0, 0, 0], ["Mg", "4g", 0, 0.345, 0], ["Mg", "4i", 0, 0, 0.3495], ["Mg", "4j", 0.5, 0, 0.1995], ["Ag", "4h", 0, 0.2774, 0.5], ["Ag", "8k", 0.25, 0.25, 0.25]], "relaxed_in": "r²SCAN", "starting_structure": "a calculated one from the Alexandria database"}, "values": {"sites": {"La": {"Vzz_1e21_V_per_m2": 3.9, "asymmetry": 0.65, "Vzz_axis": "along a", "isotope": "139La", "quadrupole_coupling_size_MHz": 19.4, "highest_NQR_line_MHz": 3.98}, "Mg1": {"Vzz_1e21_V_per_m2": 0.7, "asymmetry": 0.42, "isotope": "25Mg", "quadrupole_coupling_size_MHz": 3.35, "highest_NQR_line_MHz": 0.972}, "Mg2": {"Vzz_1e21_V_per_m2": 0.41, "asymmetry": 0.4, "isotope": "25Mg", "quadrupole_coupling_size_MHz": 1.98, "highest_NQR_line_MHz": 0.578}, "Mg3": {"Vzz_1e21_V_per_m2": -1.02, "asymmetry": 0.32, "isotope": "25Mg", "quadrupole_coupling_size_MHz": 4.89, "highest_NQR_line_MHz": 1.44}, "Ag1": {"Vzz_1e21_V_per_m2": -5.91, "asymmetry": 0.54}, "Ag2": {"Vzz_1e21_V_per_m2": 6.88, "asymmetry": 0.38}}}, "ground_state": {"method": "r²SCAN", "program": "dft", "energy_above_hull_meV_per_atom": 48, "magnetic_order": "none"}, "notes_on_the_results": {"notes": ["At Mg1, Mg2, Mg3, Ag1 and Ag2, a coarser mesh of k-points may change the gradient by up to a quarter, or by 0.04 × 10²¹ V/m² where it is small."]}, "run_times": {"this_property": ["r²SCAN single point with electric field gradients, 2 runs (13 atoms): 14 s (375 k-points) and 24 s (768 k-points) on 16 vCPUs (Intel Xeon)."]}}